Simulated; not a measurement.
{"subject": "Diffusion of one Pt adatom on monolayer 1T-HfSe₂", "series": ["Adatoms on monolayer 1T-HfSe₂, in which the adatom changes", "Pt adatoms on free-standing monolayers, in which the monolayer changes"], "substrate": "The cell has Hf₁₆Se₃₂ and one adatom, in 15.02 × 15.02 Å at 60°, and is 18.6 Å high. The sheet is free-standing, with no atom held, and its unstrained r²SCAN+rVV10 lattice constant is 3.755 Å. The clean slab was relaxed in each semilocal method, also from one random shake, which found nothing lower by over 0.02 eV.", "method": {"r²SCAN+rVV10": "Plane-wave PAW in the DFT code, with a cutoff of 570 eV (the middle of a smooth one), 2 × 2 k-points centred on Γ, Gaussian smearing of 0.01 eV extrapolated to zero, and a dipole correction. Spin is collinear, with a free moment. Each site and saddle is converged to 0.03 eV/Å on DFT's own forces, and each saddle's DFT curvature along its path is negative or nearly zero, unless a doubt says otherwise. Forces had an SCF tolerance of 1e-6 eV an atom, which is looser than the default. Each energy had the default, and the program's search for lower electronic states.", "rev-vdW-DF2": "Converged in the same way at its own lattice constant (-0.1%), with a cutoff of 420 eV. Its points began at r²SCAN+rVV10's, and it had no search of its own for other sites or paths.", "PBEsol": "Converged in the same way at its own lattice constant (-1.2%), with a cutoff of 420 eV. Its points began at r²SCAN+rVV10's, and it had no search of its own for other sites or paths.", "HSE06+D3(BJ)": "Single points on r²SCAN+rVV10's structures, at 420 eV, with the search for lower electronic states. D3 has its published weights, under which its coefficients can jump along a path, so the barriers are HSE06's without it. Only each route's highest saddle was repeated.", "search": "The learned potential PET-MAD-S v1.6.0 and then PET-OMat-S v1.0.0, corrected to this case's 14 r²SCAN+rVV10 points, proposed the structures. From 8 unlike places it found 2 sites and traced 3 paths between sites. Exchange with the surface's atoms isn't covered. Every energy here is DFT's, but which sites a saddle joins, and the stability of each point in other directions, rest on that corrected potential.", "left_out": "The energies have no zero-point or thermal part, and no spin–orbit coupling. The cell is neutral, and the surface has no defects but those named."}, "known_errors": ["Against 87 measured barriers on flat faces, mostly of metals, r²SCAN+rVV10's median error is 26% (0.08 eV), more often too high than too low, which misses our mark of 20%. Between cases that share an adatom or a substrate and differ by over 0.1 eV, it has the right order in 169 of 186 pairs, with a mean error of 47% of the mean difference. The measurements have errors too, and those of different laboratories sometimes differ severalfold. Only 9 of them aren't on metals (Ge(001), Si(001), TiO2(110), graphene), and there the median error is 31% (0.09 eV), or 26% in PBEsol.", "Against 26 measured adsorption energies of metal atoms, nearly all on metals, r²SCAN+rVV10's median error is 26% (0.53 eV; always guessing the measured median gives 15%), and it binds too strongly in 21. That misses our mark of 10%.", "A harder search from other starts, begun on another potential, was made for 10 random cases of this sort. It changed 1 of 8 barriers by over 0.03 eV (+0.03 eV), and 1 more had a value in only one of the searches. Rearranged structures are only met by chance, and it met one over 0.1 eV below the usual search's lowest in none of those cases. In one its lowest site was 0.4 eV (15%) higher.", "In 5 random cases on sheets, a wider cell changed barriers by a mean of 0.01 eV (2% of their mean size) and at most 0.02 eV, and adsorption energies by a mean of 0.03 eV (1% of their mean size) and at most 0.08 eV. In 1 case the larger cell gave no barrier."], "meanings": "An adsorption energy is from the clean slab and the free atom, and is negative where the atom binds. A barrier for hopping is the highest saddle on the lowest route that was found from the adatom's lowest site to a copy of it, less that site's energy. A structure counts as rearranged, and not as a site, if an atom of the slab has left its place, or if the adatom lies over 2 Å below where it would touch the slab from above (by covalent radii).", "energies_eV": {"barrier for hopping, in the easiest direction": {"r²SCAN+rVV10": 0.603, "rev-vdW-DF2": 0.541, "PBEsol": 0.639, "HSE06": 0.633}, "adsorption energy": {"r²SCAN+rVV10": -4.71, "rev-vdW-DF2": -4.697, "PBEsol": -5.397, "HSE06+D3(BJ)": -4.598}}, "agreement_between_methods": ["The barrier for hopping spans 0.098 eV among these 4 methods, or 16% of their mean size.", "The adsorption energy spans 0.799 eV among these 4 methods, or 16% of their mean size.", "They agree on the sign of each energy that more than one of them gives."], "rates_per_second": {"about": "At 25, 100, 250 and 400 °C, for crossing one copy of that saddle from the site that its barrier counts from, by transition-state theory with no tunnelling or recrossing. Every method takes r²SCAN+rVV10's prefactors, which treat the adatom alone, on a held slab, as a quantum harmonic oscillator. The prefactors haven't been checked against measurements, and an error of 0.1 eV in a barrier changes a rate 49-fold at 25 °C and 5.6-fold at 400 °C.", "hopping, in the easiest direction": {"prefactor": "2.2e12, 2.2e12, 2.2e12, 2.2e12 (from vibrations of 2.9, 3.5 and 3.5 THz at the site, and 3.3 and 4.7 THz across the saddle)", "r²SCAN+rVV10": "1.4e2, 1.6e4, 3.4e6, 6.7e7", "rev-vdW-DF2": "1.6e3, 1.1e5, 1.3e7, 2.0e8", "PBEsol": "3.5e1, 5.1e3, 1.5e6, 3.6e7", "HSE06": "4.4e1, 6.2e3, 1.8e6, 4.0e7", "fastest_over_slowest": "45, 21, 8.8, 5.4"}}, "routes_in_r²SCAN+rVV10": {"barrier for hopping, in the easiest direction": "Routes of this height span the whole plane. On the corrected potential one of them has 3 moves, of 0.8, 2.2 and 0.8 Å, and advances by (-1.9, -3.2) Å."}, "sites_and_saddles_in_r²SCAN+rVV10": {"lowest site": {"place": "the site above a chalcogen of the lower plane", "nearest_neighbours_A": "3 Se at 2.44, 3 Hf at 2.81", "height_over_the_clean_slab's_outermost_atom_A": 0.38, "most_displaced_atom_of_the_slab": "Se, by 0.30 Å", "adatom's_Bader_charge_e": -0.47, "adatom's_Hirshfeld_moment_muB": 0.0, "highest_filled_and_lowest_empty_level_at_the_sampled_k_points_from_the_vacuum_eV": {"r²SCAN+rVV10": [-5.66, -4.98], "HSE06+D3(BJ)": [-5.87, -4.81]}, "atoms_around_the_adatom_A": "Pt 0.00 0.00 0.00; Se 0.00 2.43 -0.24; Se 2.10 -1.22 -0.24; Se -2.10 -1.21 -0.24; Hf -1.86 1.07 -1.81; Hf 1.86 1.08 -1.81; Hf 0.00 -2.15 -1.81; Se 0.00 0.00 -3.44"}, "saddle of the hop": {"energy_over_the_lowest_site_eV": 0.603, "nearest_neighbours_A": "1 Se at 2.35, 1 Hf at 2.48", "height_over_the_clean_slab's_outermost_atom_A": 0.24, "most_displaced_atom_of_the_slab": "Se, by 1.03 Å, with its neighbours 1 Pt at 2.35, 2 Hf at 2.65 Å", "adatom's_Bader_charge_e": -0.42, "adatom's_Hirshfeld_moment_muB": 0.0, "highest_filled_and_lowest_empty_level_at_the_sampled_k_points_from_the_vacuum_eV": {"r²SCAN+rVV10": [-5.53, -4.89], "HSE06+D3(BJ)": [-5.76, -4.72]}, "adatom's_rough_share_of_the_motion_along_the_path": 0.69, "atoms_around_the_adatom_A": "Pt 0.00 0.00 0.00; Se 0.00 -2.31 0.41; Hf 0.00 0.80 -2.35; Se 1.84 1.79 -0.37; Se -1.84 1.79 -0.38; Hf 1.83 -2.56 -1.48; Hf -1.83 -2.56 -1.48; Se 1.93 -0.56 -3.38; Se -1.94 -0.56 -3.38; Se 3.80 -1.43 -0.15; Se -3.80 -1.43 -0.15"}, "other site 1": {"energy_over_the_lowest_site_eV": 0.084, "nearest_neighbours_A": "1 Se at 2.38, 1 Se at 2.42, 1 Hf at 2.52, 1 Hf at 2.85", "height_over_the_clean_slab's_outermost_atom_A": 0.17, "most_displaced_atom_of_the_slab": "Se, by 0.83 Å", "adatom's_Bader_charge_e": -0.55, "adatom's_Hirshfeld_moment_muB": 0.0, "highest_filled_and_lowest_empty_level_at_the_sampled_k_points_from_the_vacuum_eV": {"r²SCAN+rVV10": [-5.88, -4.91]}, "atoms_around_the_adatom_A": "Pt 0.00 0.00 0.00; Se -1.26 -1.99 0.33; Se 0.96 2.22 0.02; Hf -1.17 0.97 -2.01; Hf 0.69 -2.36 -1.43; Hf 2.53 0.80 -1.54; Se 2.78 -1.40 -0.03; Se 0.82 -0.31 -3.26; Se -2.93 1.94 -0.28"}}, "clean_surface": {"band_edges_on_a_Γ_centred_3x3_mesh_from_the_vacuum_eV": {"r²SCAN+rVV10": [-5.9, -4.94], "HSE06+D3(BJ)": [-6.1, -4.78]}, "the_same_at_the_k_points_of_the_adatom's_runs,_which_can_miss_the_edges": {"r²SCAN+rVV10": [-5.9, -4.95], "HSE06+D3(BJ)": [-6.1, -4.78]}}, "free_atom": {"moment_muB": {"r²SCAN+rVV10": 2.0, "rev-vdW-DF2": 2.0, "PBEsol": 2.0, "HSE06+D3(BJ)": 2.0}, "has_fractional_occupations_in": ["rev-vdW-DF2", "PBEsol"]}, "run_times": ["r²SCAN+rVV10 scan of a sheet's lattice constant in the DFT code (3 atoms): 20 s on 8 vCPUs (AMD EPYC).", "r²SCAN+rVV10 relaxation of a clean slab (48 atoms): 264 s on 16 vCPUs (AMD EPYC).", "search for sites and paths on the learned potential PET-MAD-S v1.6.0 (49 atoms): 79 s on 8 vCPUs (Intel Xeon).", "r²SCAN+rVV10 single points that steer the search in the DFT code, 4 runs (49 atoms): 16 to 36 s each on one H100.", "search for sites and paths on the learned potential PET-OMat-S v1.0.0, corrected to the DFT points so far, 4 runs (49 atoms): 80 to 151 s each on 8 vCPUs (AMD EPYC, Intel Xeon).", "r²SCAN+rVV10 points that settle a minimum, and its search for lower states, in the DFT code, 2 runs (49 atoms): 39 to 54 s each on one H100.", "r²SCAN+rVV10 points that settle a saddle, and its search for lower states, in the DFT code (49 atoms): 55 s on one H100.", "r²SCAN+rVV10 single point of a clean slab, with the search for lower states, in the DFT code (48 atoms): 337 s on 16 vCPUs (AMD EPYC).", "r²SCAN+rVV10 states of a free atom in the DFT code (1 atoms): 323 s on 8 vCPUs (AMD EPYC).", "r²SCAN+rVV10 single point of a clean slab, for its band edges, in the DFT code (48 atoms): 9 s on one H200.", "r²SCAN+rVV10 single points for the adatom's vibrations in the DFT code, 2 runs (49 atoms): 26 to 28 s each on one H100.", "rev-vdW-DF2 scan of a sheet's lattice constant in the DFT code (3 atoms): 25 s on 8 vCPUs (AMD EPYC).", "rev-vdW-DF2 relaxation of a clean slab, 2 runs (48 atoms): 17 to 152 s each on 16 vCPUs (AMD EPYC).", "rev-vdW-DF2 single point of a clean slab, with the search for lower states, in the DFT code (48 atoms): 123 s on 16 vCPUs (AMD EPYC).", "rev-vdW-DF2 states of a free atom in the DFT code (1 atoms): 41 s on 8 vCPUs (AMD EPYC).", "rev-vdW-DF2 points that settle a minimum, and its search for lower states, in the DFT code, 2 runs (49 atoms): 26 to 27 s each on one H100.", "rev-vdW-DF2 points that settle a saddle, and its search for lower states, in the DFT code (49 atoms): 43 s on one H100.", "PBEsol scan of a sheet's lattice constant in the DFT code (3 atoms): 18 s on 8 vCPUs (AMD EPYC).", "PBEsol relaxation of a clean slab, 2 runs (48 atoms): 10 to 121 s each on 16 vCPUs (AMD EPYC).", "PBEsol single point of a clean slab, with the search for lower states, in the DFT code (48 atoms): 105 s on 16 vCPUs (AMD EPYC).", "PBEsol states of a free atom in the DFT code (1 atoms): 16 s on 8 vCPUs (AMD EPYC).", "PBEsol points that settle a minimum, and its search for lower states, in the DFT code, 2 runs (49 atoms): 29 to 36 s each on one H100.", "PBEsol points that settle a saddle, and its search for lower states, in the DFT code (49 atoms): 32 s on one H100.", "HSE06+D3(BJ) single point of a clean slab, with the search for lower states, in the DFT code (48 atoms): 45 s on one H200.", "HSE06+D3(BJ) states of a free atom in the DFT code (1 atoms): 63 s on 8 vCPUs (AMD EPYC).", "HSE06+D3(BJ) single point of a clean slab, for its band edges, in the DFT code (48 atoms): 15 s on one H200.", "HSE06+D3(BJ) single points, with the search for lower states, in the DFT code (49 atoms): 68 s on one H100."]}